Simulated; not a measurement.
{"formula": "Sc3TaMn8", "space_group": "P1", "property": "plasma frequency and Fermi velocity", "method": {"name": "r²SCAN", "program": "The DFT code and BoltzTraP2 26.3.1", "known_error": "In our tests on 28 metals, its plasma frequencies missed the measured ones by 13% in the median and were mostly too high, most of all in the magnets Fe and FeSn, at 1.7 and 2.6 times the measured."}, "notes": ["BoltzTraP2 interpolated the bands from 590 irreducible k-points. The sums over the Fermi surface are at 300 K, without spin–orbit coupling. The plasma frequency is Drude's, unscreened. All electrons are taken to have one mean free path λ, which isn't calculated. Correlations that make electrons heavier are left out.", "These are the figures of the magnetic order that is given, and can change much with that order.", "The remaining notes are on the crystal's structure and ground state.", "r²SCAN can give a metal moments that are too large, or that the real one lacks, and can choose the wrong order.", "r²SCAN's large moments on Mn made several metals' volumes over 5% too large in our tests."], "values": {"plasma_frequency_eV": 1.88, "rms_fermi_velocity_1e5_m_per_s": 1.68, "resistivity_times_mean_free_path_1e-16_ohm_m2": 26.1, "lowest_plasma_frequency_eV": 1.42, "highest_plasma_frequency_eV": 2.25, "resistivity_times_mean_free_path_along_best_axis_1e-16_ohm_m2": 19.4, "resistivity_times_mean_free_path_along_worst_axis_1e-16_ohm_m2": 40.1, "spin_polarisation_of_current_percent": -20}, "structure": {"cell": {"a": 5.089, "b": 5.131, "c": 8.854, "alpha": 74.25, "beta": 73.53, "gamma": 60.49}, "sites": [["Sc", "1a", 0, 0, 0], ["Sc", "1a", 0.1519, 0.131, 0.6207], ["Sc", "1a", 0.5292, 0.5049, 0.4909], ["Ta", "1a", 0.6209, 0.6263, 0.1244], ["Mn", "1a", 0.069, 0.5663, 0.8168], ["Mn", "1a", 0.076, 0.0671, 0.3025], ["Mn", "1a", 0.0803, 0.5663, 0.303], ["Mn", "1a", 0.3126, 0.3143, 0.0597], ["Mn", "1a", 0.5744, 0.0634, 0.8152], ["Mn", "1a", 0.5736, 0.5672, 0.8157], ["Mn", "1a", 0.5809, 0.0631, 0.303], ["Mn", "1a", 0.8469, 0.8159, 0.5597]], "relaxed_in": "r²SCAN", "starting_structure": "a calculated one from the Alexandria database"}, "ground_state": {"method": "r²SCAN", "program": "dft", "energy_above_hull_meV_per_atom": 55, "magnetic_order": "ferrimagnetic"}, "notes_on_the_results": {"notes": ["The plasma frequency is 2.25 eV at 4° from the normal to the ac plane, 1.87 at 3° from a and 1.42 at 7° from the normal to the ab plane, with a root mean square of 1.88.", "The resistivity times λ is 19.4 × 10⁻¹⁶ Ω m² at 6° from the normal to the ac plane, 26.0 at 4° from a and 40.1 at 5° from the normal to the ab plane, with a harmonic mean of 26.1.", "The mean plasma frequency is 1.18 eV for the majority spin and 1.46 eV for the minority spin, which add in squares. In these sums the two spins have 0.36 and 0.40 states per eV and atom, with root-mean-square velocities of 1.53 and 1.80 × 10⁵ m/s. With one relaxation time, the current's spin polarisation is 20%, in favour of the minority spin.", "The remaining notes are on the crystal's structure and ground state.", "The crystal's relaxation began in space group R3m with 12 atoms in the primitive cell, and didn't keep that symmetry."]}, "run_times": {"this_property": ["r²SCAN single point with band energies, 4 runs (12 atoms, 500 k-points, spin-polarised): from 1.7 min (bands at 226 k-points) to 2.3 min (bands at 320 k-points) on 16 vCPUs (AMD EPYC), summing to 7.7 min.", "BoltzTraP2, band interpolation and Boltzmann transport, 2 runs (12 atoms): 5 s (15 bands, 226 irreducible k-points) and 7 s (16 bands, 590 irreducible k-points) on 4 vCPUs (AMD EPYC).", "Together these used 2.1 vCPU-hours."]}}